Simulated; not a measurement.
{"formula": "C18H6F10", "space_group": "P-1", "property": "electric field gradients and quadrupole couplings", "method": {"name": "r²SCAN+rVV10", "program": "dft", "known_error": "In our tests on 74 crystals, 83 quadrupole couplings of various elements lay typically 10% from the measured ones, and within 25% four times in five, though small ones can be far off."}, "notes": ["The gradients are for atoms at rest. Vzz is the tensor's principal value of largest size. A coupling is the size of eQVzz/h, for the isotope's tabulated quadrupole moment Q (Stone, IAEA, INDC(NDS)-0833, 2021). A site's number counts its element's sites in the structure's order.", "Our tests had no ²H. Where water or a CH₃, NH₃ or NH₄ group turns, a measured coupling is an average, and can be far smaller."], "caution": "Some of these results are doubtful; see the notes after them.", "structure": {"cell": {"a": 5.757, "b": 8.052, "c": 8.394, "alpha": 78.66, "beta": 76.05, "gamma": 74.28}, "sites": [["C", "2i", 0.007, 0.2749, 0.225], ["C", "2i", 0.0342, 0.9618, 0.2667], ["C", "2i", 0.1126, 0.1059, 0.2854], ["C", "2i", 0.1347, 0.7819, 0.3257], ["C", "2i", 0.1618, -0.0026, 0.8177], ["C", "2i", 0.1862, 0.6909, 0.8575], ["C", "2i", 0.2708, 0.8292, 0.8789], ["C", "2i", 0.3242, 0.716, 0.4072], ["C", "2i", 0.4055, 0.5342, 0.459], ["H", "2i", 0.0453, 0.6905, 0.2998], ["H", "2i", 0.3107, 0.4466, 0.4313], ["H", "2i", 0.4212, 0.8007, 0.4363], ["F", "2i", 0.0882, 0.4066, 0.2483], ["F", "2i", 0.2494, 0.1259, 0.8428], ["F", "2i", 0.2887, 0.5283, 0.9137], ["F", "2i", 0.2954, 0.085, 0.3661], ["F", "2i", 0.4552, 0.8003, 0.9581]], "relaxed_in": "r²SCAN+rVV10", "starting_structure": "a measured one from the Crystallography Open Database"}, "values": {"sites": {"C1": {"Vzz_1e21_V_per_m2": 4.34, "asymmetry": 0.4}, "C2": {"Vzz_1e21_V_per_m2": 1.27, "asymmetry": 0.39}, "C3": {"Vzz_1e21_V_per_m2": 4.33, "asymmetry": 0.51}, "C4": {"Vzz_1e21_V_per_m2": 2.13, "asymmetry": 0.81}, "C5": {"Vzz_1e21_V_per_m2": 4.13, "asymmetry": 0.59}, "C6": {"Vzz_1e21_V_per_m2": 3.95, "asymmetry": 0.55}, "C7": {"Vzz_1e21_V_per_m2": 4.16, "asymmetry": 0.42}, "C8": {"Vzz_1e21_V_per_m2": 3.14, "asymmetry": 0.19}, "C9": {"Vzz_1e21_V_per_m2": 3.01, "asymmetry": 0.33}, "H1": {"Vzz_1e21_V_per_m2": 2.82, "asymmetry": 0.09, "Vzz_axis": "towards a neighbouring C", "isotope": "2H", "quadrupole_coupling_size_MHz": 0.195, "highest_NQR_line_MHz": 0.151}, "H2": {"Vzz_1e21_V_per_m2": 2.8, "asymmetry": 0.07, "Vzz_axis": "towards a neighbouring C", "isotope": "2H", "quadrupole_coupling_size_MHz": 0.193, "highest_NQR_line_MHz": 0.148}, "H3": {"Vzz_1e21_V_per_m2": 2.85, "asymmetry": 0.06, "Vzz_axis": "towards a neighbouring C", "isotope": "2H", "quadrupole_coupling_size_MHz": 0.197, "highest_NQR_line_MHz": 0.151}, "F1": {"Vzz_1e21_V_per_m2": 28.9, "asymmetry": 0.11}, "F2": {"Vzz_1e21_V_per_m2": 28.3, "asymmetry": 0.16}, "F3": {"Vzz_1e21_V_per_m2": 29.1, "asymmetry": 0.15}, "F4": {"Vzz_1e21_V_per_m2": 28.2, "asymmetry": 0.16}, "F5": {"Vzz_1e21_V_per_m2": 29.2, "asymmetry": 0.13}}}, "ground_state": {"method": "r²SCAN+rVV10", "program": "dft", "energy_above_hull_meV_per_atom": 364, "magnetic_order": "none"}, "notes_on_the_results": {"notes": ["Where the asymmetry is near 1, Vzz's sign and axis say little.", "The remaining notes are on the crystal's structure and ground state.", "Its volume ends 6% smaller than in the measured structure from which it began. The calculation leaves out thermal and zero-point expansion.", "In our tests on crystals of molecules, so narrow a gap in r²SCAN+rVV10 was typically 25 to 40% narrower than HSE06's, which may itself be too narrow."]}, "run_times": {"this_property": ["r²SCAN+rVV10 single point with electric field gradients (34 atoms, 120 k-points): 19 s on 16 vCPUs (AMD EPYC)."]}}